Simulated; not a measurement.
{"property": "hyperfine couplings of a paramagnetic defect, as ESR and ENDOR would see them", "host": "rutile SnO₂", "formula": "SnO2", "defect": "N on a site of O next to Sb on a site of Sn", "symbol": "N_O–Sb_Sn", "charge": 1, "spin_S": "1/2", "method": "Every coupling is calculated by DFT, and not measured, in the plane-wave PAW program VASP 6.6.1 (a patched build), with the tensors as in Szász, Hornos, Marsman and Gali (Phys. Rev. B 88, 075202). Each is under its method's name: the screened hybrid HSE06; DD-PBE0, an unscreened hybrid with a share of 1/ε∞ = 0.243 of exact exchange (with ε∞ from r²SCAN in our DFT code); the meta-GGA r²SCAN; or the GGA PBEsol. With less exact exchange a trapped carrier tends to spread further. The cell has 120 sites, on r²SCAN's lattice from our DFT code, with the Γ point alone, a cutoff of 400 eV and the PAW files N, O, Sb_d_GW and Sn_d_GW. The starting structure and the spin came from an earlier search over sites, shapes and spins, in r²SCAN and HSE06 in our DFT code. HSE06 relaxed it at that spin, aiming at forces under 0.05 eV/Å. Each method was then made self-consistent at that one structure and spin, from HSE06's orbitals. The contact term includes VASP's perturbative term for the core's polarisation at N and O, which VASP finds with a GGA's potential in every method. It leaves out the frozen core's polarisation at Sb and Sn. The calculation is scalar-relativistic, with no spin–orbit coupling, and so has no g shift and no orbital term. It has no vibrations either. Nuclear spins, moments and abundances are from EasySpin's table, after Stone (IAEA INDC(NDS)-0658 and 0650).", "lab_check": "For nuclei other than transition-metal guests' own, the method passed its check against 73 measured couplings of 45 centres: HSE06's median error in a coupling's size was 7%, with 65 within 30%. DD-PBE0's was 7%, r²SCAN's 10% and PBEsol's 19%. HSE06's median error in 16 measured quadrupole couplings' sizes was 8%, and 58 of 71 centres had the point group of their source's model. Signs weren't checked, and many of the measured values were read from abstracts or from others' tables. Another 8 measured centres have no finished calculation.", "known_error": "In tests in HSE06 on a few centres, the largest coupling of the atom with the most spin changed by up to 7% in a cell twice as large (5 centres, in SiC, AlN, Si₃N₄ and HfO₂), by up to 3% with a higher cutoff and finer grids (9 centres), and by under 1% when relaxed further (10). In the first two of those tests, weaker couplings changed by up to 11% and 6%. All of those were at the Γ point. For five more centres in smaller cells of InGaZnO₄, In₂O₃ and ZnO, three of them at a mean-value point, the higher cutoff and finer grids changed none by over 4%. In narrower gaps the spin reaches further, and the errors are larger: for Se⁺ in Si, in PBEsol, 512 sites on a mesh changed the nearest Si's coupling by about 20%, and a weaker one by over a factor of two. Each PAW file was tested on a few small radicals or free ions, against all-electron X2C in PySCF in the same functional, with the coupling's operator by our own code. Each isotope below has VASP's error in a for the worst test with s-like spin, and for the worst with pure p or d spin, whose a comes from polarisation alone, where there was such a test. Those errors are percentages of the all-electron HSE06 value, and a positive one lies on the side away from zero. With p or d spin, much of r²SCAN's and PBEsol's difference from HSE06 in a is this error in the core's treatment, so b and the atoms' spins compare the functionals more fairly. The field gradients weren't tested in that way. Quadrupole couplings of B, Zn, Ga, Ge and In may be somewhat off. Searching 61 defects again, with three times the random moves, found a lower state at 7 of their 183 stable charges (4%).", "definitions": "Couplings are for H = S·A·I, with the state's whole spin S, and include the sign of the isotope's magnetic moment. The isotropic part a is the contact term. The axial part b is half of the dipolar principal value of largest size, so an axial tensor has a + 2b along its axis and a − b across it. At g = 2, 28.0 MHz splits a line by 1 mT. Vzz is the electric field gradient's principal value of largest size, and η is |Vxx − Vyy|/|Vzz|. In the methods other than HSE06, b and Vzz are from the principal values whose axes lie nearest to HSE06's. An atom's spin is the net spin, in electrons, of all the space that is nearer to it than to any other atom, so a vacancy's is shared among its neighbours. The parts by angular momentum are those within its PAW sphere, which misses much of a diffuse orbital and can take in some of a neighbour's. Places are in Å from the defect's middle. They and the axes are in the Cartesian frame of the primitive cell below. A small v is a vacancy.", "structure_in_HSE06": {"in_words": "One N lies on a 3-fold site of O, with 1 Sb at 2.07 Å, 2 Sn at 2.14 Å and 1 O at 2.62 Å. One Sb lies on a 6-fold site of Sn, with 5 O at 1.98 to 2.01 Å and 1 N at 2.07 Å. Those two atoms are 2.07 Å apart.", "atoms_as_element_x_y_z_spin": ["N -0.47 -0.47 0.79 0.93", "Sb 0.47 0.47 -0.79 -0.01", "O 1.36 1.37 -2.31 0.00", "O -0.97 1.87 -0.76 0.02", "O 1.87 -0.96 -0.76 0.02", "O -0.44 -0.45 -2.32 0.00", "O 1.38 1.38 0.76 0.00", "Sn 0.47 0.47 2.46 -0.01", "Sn -1.99 -1.99 0.83 0.00"]}, "spin_on_all_atoms_by_element": {"HSE06": {"N": 0.93, "O": 0.09, "Sb": -0.01, "Sn": -0.01}, "DD-PBE0": {"N": 0.93, "O": 0.09, "Sb": -0.01, "Sn": -0.01}, "r²SCAN": {"N": 0.91, "O": 0.11, "Sb": -0.01, "Sn": -0.01}, "PBEsol": {"N": 0.83, "O": 0.19, "Sb": -0.01, "Sn": -0.01}}, "isotopes": {"¹²¹Sb": {"I": "5/2", "γ/2π_MHz/T": 10.255, "Q_barn": -0.543, "natural_abundance_percent": 57.21, "tests_on_radicals": {"with s-like spin": {"all_electron_a_in_HSE06_MHz": 2781, "VASP's_error_percent": {"HSE06": 3, "r²SCAN": -2, "PBEsol": 7}}, "with pure p spin": {"all_electron_a_in_HSE06_MHz": -213, "VASP's_error_percent": {"HSE06": 0, "r²SCAN": 128, "PBEsol": -37}}, "VASP's_error_in_b_in_HSE06_percent": 0}}, "¹⁴N": {"I": "1", "γ/2π_MHz/T": 3.078, "Q_barn": 0.02044, "natural_abundance_percent": 99.632, "tests_on_radicals": {"with s-like spin": {"all_electron_a_in_HSE06_MHz": 127, "VASP's_error_percent": {"HSE06": 2, "r²SCAN": 13, "PBEsol": 5}}, "with pure p spin": {"all_electron_a_in_HSE06_MHz": 26.2, "VASP's_error_percent": {"HSE06": 6, "r²SCAN": 67, "PBEsol": 22}}, "VASP's_error_in_b_in_HSE06_percent": 3}}, "¹¹⁹Sn": {"I": "1/2", "γ/2π_MHz/T": -15.966, "natural_abundance_percent": 8.59, "tests_on_radicals": {"with s-like spin": {"all_electron_a_in_HSE06_MHz": -4108, "VASP's_error_percent": {"HSE06": -2, "r²SCAN": -3, "PBEsol": 4}}, "with pure p spin": {"all_electron_a_in_HSE06_MHz": -1134, "VASP's_error_percent": {"HSE06": -9, "r²SCAN": -22, "PBEsol": 8}}, "VASP's_error_in_b_in_HSE06_percent": 0}}, "¹⁷O": {"I": "5/2", "γ/2π_MHz/T": -5.774, "Q_barn": -0.0256, "natural_abundance_percent": 0.038, "tests_on_radicals": {"with s-like spin": {"all_electron_a_in_HSE06_MHz": -275, "VASP's_error_percent": {"HSE06": 3, "r²SCAN": 15, "PBEsol": 6}}, "with pure p spin": {"all_electron_a_in_HSE06_MHz": -58.8, "VASP's_error_percent": {"HSE06": 5, "r²SCAN": 69, "PBEsol": 19}}, "VASP's_error_in_b_in_HSE06_percent": 2}}}, "about_the_shells": "No symmetry was imposed on the runs. The approximate point group has those of the crystal's operations that keep the nearby atoms within 0.07 Å (0.2 Å in a flexible network, if its bonds match), and the main spins and their couplings within 15%, in HSE06 or on a mesh if one was run. Spins and tensors are averaged over it, since the supercell and its k-point often have less symmetry than the defect. Where they split like nuclei by more than that, the group found is too low. A shell is the nuclei of one element that lie about as far from the defect's middle and whose principal values match within about 5% of the largest, by symmetry or by chance. Its values are their mean, and its place, neighbours and axis are those of one of them. Only the defect's own atoms, those with the most spin and the most strongly coupled are given, and none that lies nearly as close to the defect's image in the next cell. The values are for one frozen structure, whose spin can be gathered on fewer atoms than ESR finds. A real centre that hops or tunnels between like distortions shows their average, and one on another of the host's sites may differ.", "approximate_point_group": "Cs", "shells": [{"nucleus": "¹²¹Sb", "count": 1, "role": "the defect's own", "place_Å": "0.47 0.47 -0.79", "from_the_nearest_atom_with_the_most_spin_Å": 2.07, "neighbours": "5 O at 1.98 to 2.01 Å and 1 N at 2.07 Å", "spin_on_each_atom": {"HSE06": -0.006, "DD-PBE0": -0.006, "r²SCAN": -0.007, "PBEsol": -0.005}, "spin_in_its_sphere_in_HSE06": {"s": -0.006, "p": -0.01, "d": 0.001, "f": 0.004}, "isotropic_a_MHz": {"HSE06": -246, "DD-PBE0": -242, "r²SCAN": -234, "PBEsol": -239}, "axial_b_MHz": {"HSE06": -9.45, "DD-PBE0": -9.36, "r²SCAN": -9.7, "PBEsol": -7.27}, "principal_values_in_HSE06_MHz": [-265, -238, -234], "axis_of_b_in_HSE06": "-0.53 -0.53 0.66", "quadrupole_coupling_eQVzz/h_MHz": {"HSE06": 125, "DD-PBE0": 125, "r²SCAN": 118, "PBEsol": 117}, "η_in_HSE06": 0.08}, {"nucleus": "¹⁴N", "count": 1, "role": "the defect's own and the one with the most spin in HSE06", "place_Å": "-0.47 -0.47 0.79", "neighbours": "1 Sb at 2.07 Å and 2 Sn at 2.14 Å", "spin_on_each_atom": {"HSE06": 0.933, "DD-PBE0": 0.932, "r²SCAN": 0.91, "PBEsol": 0.828}, "spin_in_its_sphere_in_HSE06": {"s": 0.023, "p": 0.59}, "isotropic_a_MHz": {"HSE06": 31.8, "DD-PBE0": 31.4, "r²SCAN": 59.2, "PBEsol": 23.0}, "core's_part_of_a_in_HSE06_MHz": -43.2, "axial_b_MHz": {"HSE06": 41.6, "DD-PBE0": 41.6, "r²SCAN": 41.3, "PBEsol": 36.8}, "principal_values_in_HSE06_MHz": [115, -10.2, -9.45], "axis_of_b_in_HSE06": "0.71 -0.71 0.00", "quadrupole_coupling_eQVzz/h_MHz": {"HSE06": 3.99, "DD-PBE0": 4.0, "r²SCAN": 3.86, "PBEsol": 3.09}, "η_in_HSE06": 0.45}, {"nucleus": "¹¹⁹Sn", "count": 1, "place_Å": "0.47 0.47 2.46", "from_the_nearest_atom_with_the_most_spin_Å": 2.14, "neighbours": "5 O at 2.04 to 2.13 Å and 1 N at 2.14 Å", "spin_on_each_atom": {"HSE06": -0.006, "DD-PBE0": -0.006, "r²SCAN": -0.007, "PBEsol": -0.005}, "spin_in_its_sphere_in_HSE06": {"s": -0.007, "p": -0.008, "d": 0.001, "f": 0.003}, "isotropic_a_MHz": {"HSE06": 309, "DD-PBE0": 306, "r²SCAN": 320, "PBEsol": 310}, "axial_b_MHz": {"HSE06": 9.63, "DD-PBE0": 9.55, "r²SCAN": 10.3, "PBEsol": 7.6}, "principal_values_in_HSE06_MHz": [329, 301, 299], "axis_of_b_in_HSE06": "0.50 0.50 0.71"}, {"nucleus": "¹¹⁹Sn", "count": 1, "place_Å": "-1.99 -1.99 0.83", "from_the_nearest_atom_with_the_most_spin_Å": 2.14, "neighbours": "5 O at 2.02 to 2.07 Å and 1 N at 2.14 Å", "spin_on_each_atom": {"HSE06": -0.005, "DD-PBE0": -0.005, "r²SCAN": -0.006, "PBEsol": -0.004}, "spin_in_its_sphere_in_HSE06": {"s": -0.005, "p": -0.008, "f": 0.003}, "isotropic_a_MHz": {"HSE06": 238, "DD-PBE0": 235, "r²SCAN": 243, "PBEsol": 234}, "axial_b_MHz": {"HSE06": 8.33, "DD-PBE0": 8.26, "r²SCAN": 9.09, "PBEsol": 6.35}, "principal_values_in_HSE06_MHz": [255, 230, 229], "axis_of_b_in_HSE06": "0.71 0.71 -0.03"}, {"nucleus": "¹¹⁹Sn", "count": 1, "place_Å": "2.86 2.86 0.83", "from_the_nearest_atom_with_the_most_spin_Å": 4.71, "neighbours": "6 O at 2.05 to 2.09 Å", "spin_on_each_atom": {"HSE06": -0.001, "DD-PBE0": -0.001, "r²SCAN": -0.001, "PBEsol": -0.001}, "isotropic_a_MHz": {"HSE06": 17.2, "DD-PBE0": 17.1, "r²SCAN": 22.1, "PBEsol": 26.6}, "axial_b_MHz": {"HSE06": 0.63, "DD-PBE0": 0.62, "r²SCAN": 0.7, "PBEsol": 0.65}, "principal_values_in_HSE06_MHz": [18.5, 16.6, 16.6], "axis_of_b_in_HSE06": "0.71 0.71 0.03"}, {"nucleus": "¹⁷O", "count": 2, "place_Å": "-0.97 1.87 -0.76", "from_the_nearest_atom_with_the_most_spin_Å": 2.85, "neighbours": "1 Sb at 2.00 Å and 2 Sn at 2.12 Å", "spin_on_each_atom": {"HSE06": 0.016, "DD-PBE0": 0.017, "r²SCAN": 0.019, "PBEsol": 0.026}, "spin_in_its_sphere_in_HSE06": {"s": 0.001, "p": 0.013}, "isotropic_a_MHz": {"HSE06": -3.11, "DD-PBE0": -3.07, "r²SCAN": -3.69, "PBEsol": -1.37}, "core's_part_of_a_in_HSE06_MHz": 2.3, "axial_b_MHz": {"HSE06": -3.36, "DD-PBE0": -3.37, "r²SCAN": -3.93, "PBEsol": -4.74}, "principal_values_in_HSE06_MHz": [-9.83, 0.51, 0.0], "axis_of_b_in_HSE06": "0.08 0.84 -0.54", "quadrupole_coupling_eQVzz/h_MHz": {"HSE06": 6.91, "DD-PBE0": 6.89, "r²SCAN": 6.61, "PBEsol": 6.56}, "η_in_HSE06": 0.56}, {"nucleus": "¹⁷O", "count": 1, "place_Å": "1.38 1.38 0.76", "from_the_nearest_atom_with_the_most_spin_Å": 2.62, "neighbours": "1 Sb at 2.01 Å and 2 Sn at 2.09 to 2.13 Å", "spin_on_each_atom": {"HSE06": -0.001, "DD-PBE0": -0.001, "r²SCAN": 0.001, "PBEsol": 0.007}, "spin_in_its_sphere_in_HSE06": {"s": -0.001}, "isotropic_a_MHz": {"HSE06": 5.33, "DD-PBE0": 5.29, "r²SCAN": 5.35, "PBEsol": 4.79}, "core's_part_of_a_in_HSE06_MHz": 0.02, "axial_b_MHz": {"HSE06": -1.39, "DD-PBE0": -1.4, "r²SCAN": -1.73, "PBEsol": -2.47}, "principal_values_in_HSE06_MHz": [7.17, 6.28, 2.55], "axis_of_b_in_HSE06": "-0.71 0.71 0.00", "quadrupole_coupling_eQVzz/h_MHz": {"HSE06": 6.82, "DD-PBE0": 6.8, "r²SCAN": 6.51, "PBEsol": 6.45}, "η_in_HSE06": 0.52}, {"nucleus": "¹⁷O", "count": 2, "place_Å": "-1.00 1.91 2.42", "from_the_nearest_atom_with_the_most_spin_Å": 2.94, "neighbours": "3 Sn at 2.06 to 2.08 Å", "spin_on_each_atom": {"HSE06": 0.012, "DD-PBE0": 0.012, "r²SCAN": 0.014, "PBEsol": 0.02}, "spin_in_its_sphere_in_HSE06": {"p": 0.009}, "isotropic_a_MHz": {"HSE06": -1.78, "DD-PBE0": -1.75, "r²SCAN": -2.1, "PBEsol": -0.38}, "core's_part_of_a_in_HSE06_MHz": 1.62, "axial_b_MHz": {"HSE06": -2.42, "DD-PBE0": -2.43, "r²SCAN": -2.89, "PBEsol": -3.58}, "principal_values_in_HSE06_MHz": [-6.61, 0.78, 0.49], "axis_of_b_in_HSE06": "0.04 0.85 0.53", "quadrupole_coupling_eQVzz/h_MHz": {"HSE06": 6.58, "DD-PBE0": 6.56, "r²SCAN": 6.28, "PBEsol": 6.32}, "η_in_HSE06": 0.14}], "agreement_between_methods": {"about": "Each is against HSE06. The overlap is 1 − Σ|s − s′|/Σ(|s| + |s′|) over all atoms, and is 1 where their spins are the same. The counts and the mean are over the shells above that have a principal value of 5 MHz or more in HSE06, and the mean is of the changes' sizes, in the principal value whose axis lies nearest to that of HSE06's largest. DD-PBE0 has nearly HSE06's share of exact exchange in this host, so their agreement is little test.", "DD-PBE0": {"overlap_of_the_atoms'_spins": 1.0, "shells_with_the_same_sign_of_a": "8 of 8", "same_strongest_shell": true, "mean_change_in_the_largest_principal_value_percent": 1}, "r²SCAN": {"overlap_of_the_atoms'_spins": 0.97, "shells_with_the_same_sign_of_a": "8 of 8", "same_strongest_shell": true, "mean_change_in_the_largest_principal_value_percent": 13}, "PBEsol": {"overlap_of_the_atoms'_spins": 0.9, "shells_with_the_same_sign_of_a": "8 of 8", "same_strongest_shell": true, "mean_change_in_the_largest_principal_value_percent": 13}}, "host_crystal": {"space_group": "P4_2/mnm", "primitive_cell_Å": ["0.0000 0.0000 3.2007", "4.7596 0.0000 0.0000", "0.0000 4.7596 0.0000"], "supercell_matrix": [[-2, 2, -1], [2, -1, -2], [-2, -2, 1]], "nearest_image_Å": 12.4}, "run_times": ["a rough start in PBEsol or PBEsol+U, an HSE06 relaxation, and the couplings in HSE06 and then in the three other methods, in VASP (120 atoms): 4,326 s on 16 vCPUs (Intel Xeon)."]}